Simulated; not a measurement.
{"title": "Selective deposition: a molecule's loss from a full layer of SiMe₂(NMe₂)₂ [bis(dimethylamino)dimethylsilane] on amorphous HfO₂ with 6.7 OH per nm², by H₂ [hydrogen]", "notation": "A star marks what is bound to the surface. Where an atom or a bond is called the face's, it may be the layer's.", "scope": "Only a few sorts of loss were searched, and “the by-product” is whatever leaves the layer. No other isomer of what leaves was searched.", "series": [{"series": "Selective deposition: a molecule's loss from a layer of SiMe₂(NMe₂)₂ [bis(dimethylamino)dimethylsilane] on each surface, by H₂ [hydrogen]", "what_changes": "the surface"}, {"series": "Selective deposition: a molecule's loss from a layer of each inhibitor on amorphous HfO₂ with 6.7 OH per nm², by H₂ [hydrogen]", "what_changes": "the inhibitor"}, {"series": "Selective deposition: a molecule's loss from a layer of SiMe₂(NMe₂)₂ [bis(dimethylamino)dimethylsilane] on amorphous HfO₂ with 6.7 OH per nm², by each co-reactant", "what_changes": "the co-reactant"}], "method": {"slab": "The slab was cut from a glass that the learned potential PET-MAD-S 1.6 quenched from the melt, and that r²SCAN+rVV10 relaxed to zero stress. Its lower part is held, and carries three split water molecules. That potential placed the water, and annealed the slab, and r²SCAN+rVV10 then chose among several forms. It carries a layer of SiC₄H₁₂N from SiMe₂(NMe₂)₂, held by Si–O bonds, in place of some of the face's H (SiMe₂(NMe₂)₂ + H* → SiC₄H₁₂N* + C₂H₇N), with 2 in the cell, or 1.7 per nm². Learned potentials proposed that packing, and it's full by our own criterion. For each sort of loss up to three molecules were tried, from the half that the potential finds better held (or the nearest pairs, for a disulfide), and the easiest is given. A weaker one may go sooner, and the last ones later. For this record DFT relaxed all but the 49 held atoms of the slab's 139 (Hf₂₈Si₂C₈H₃₆N₂O₆₃), in a periodic cell of 11.05 by 10.82 Å at 92° (1.19 nm²) that is 32.5 Å high.", "dft": "Plane-wave PAW DFT, with a cutoff of 540 eV (around which the plane waves fade out), the Γ point alone, Gaussian smearing of 0.01 eV and a dipole correction. Each gas is one molecule in a box, at the same cutoff. Structures were converged on r²SCAN+rVV10's own forces, to 0.03 eV/Å unless a doubt says otherwise, by our optimiser, in which a learned potential only chooses the next point. Each energy is then a single point with a search for lower electronic states, magnetic ones included. The values in HSE06-D3(BJ), optB88-vdW, rev-vdW-DF2 and ωB97M-V are such single points on r²SCAN+rVV10's structures, and not those methods' own minima or saddles.", "search_for_poses": "The bound state is the lowest unreacted one that the searches for reactions met, so only places near the reacting sites were tried.", "search_for_reactions": "The sorts of reaction were chosen by rule, from the molecule's groups and the face's sites. Each was searched with the potential PET-MAD (PET-MAD-S 1.6, learned from r²SCAN without spin), with D3(BJ) added, from many docked starts at a few sites of each kind, by climbing from half-made bonds and by driving them. DFT followed the likeliest paths of the likeliest sorts, going by their tops and by how firmly their products are held. A product is its own path's, where one was joined, and a lower one may lie at another site. A saddle has a negative curvature in DFT, and was followed down on both sides. No barrier was searched for between the gas, the bound state and a path's own start. A lower path, or another reaction altogether, may exist.", "warnings": "The optimiser's points go through the program's interface for dynamics, which can warn of a trajectory's energy whenever the search jumps to an unrelated structure. A real change of electronic state at a given structure shows against its single point, and is then listed as a doubt.", "states": "All of these are r²SCAN+rVV10's, unless a key names another method. An atom's number is its place in the cell, and a bonded neighbour is any atom within about 1.3 times the sum of the covalent radii, which at a saddle can be a mere contact. Energies count from the surface before the step, with any arriving gas far away. An imaginary wavenumber is from DFT's curvature along a direction that the optimiser's model gave, so its size is a lower limit. A slab's gap and edges are those of the whole thin slab at its k-points, surface states and underside included, so they aren't the material's own. Where a molecule has no bound empty level, its LUMO is a state of its box. The dipole is the whole cell's, and is positive where its positive end is on top. Lists of vibrations hold the other atoms still, and so can give a smaller imaginary one. Positions are those of the molecule and the atoms that hold it, with the vacuum along +z."}, "known_errors": ["This method's transition states missed our check against measurements: r²SCAN+rVV10 put 18 of 19, mostly of small molecules on silicon and metals, lower against the gas than experiments do, and was off by 0.38 eV on average (76% of their mean size, or 3.7 decades in a rate at 250 °C), and rev-vdW-DF2 by 0.30 eV (59%). A second check judged r²SCAN+rVV10's mean errors by pass marks that we fixed beforehand. Its measurements are mostly of small molecules, and its desorptions mostly of weakly bound ones, near 200 K. The 55 free-energy barriers to desorption from metals were 22% off, mostly too high, which passes, but is no better than guessing one value for all (rev-vdW-DF2 was 30% off, mostly too low, and misses). Without Au and Ag r²SCAN+rVV10's error is 32%, which would miss. The 31 on bare oxides and graphite were 18% off, which passes (rev-vdW-DF2 was 29% off, and misses). The 20 prefactors of desorption were 1.5 decades off, mostly too high, which only just passes, but is no better than guessing one value for all. The 16 free-energy barriers to a first reaction on metals were 26% off, mostly too low, which misses (rev-vdW-DF2 was 26% off, mostly too low, and misses). The 14 free-energy barriers to a layer's decomposition on metals were 51% off, mostly too high, which misses, and is no better than guessing one value for all (rev-vdW-DF2 was 50% off, and misses). The worst was four times too high, in a perfect layer that left its fragments no free site, and 3 more layers gave no value. The 10 chances that a precursor reacts at a collision were 4.2 decades off, too high in 8, which misses, and is no better than guessing one value for all (rev-vdW-DF2 was 4.0 decades off, too high in 8, and misses). About half of those references are our estimates from the dose that saturates a face, whereas the calculation is for its best site. The 12 chances that H₂ or CH₄ reacts at a collision with a metal were 1.6 decades off, too high in 12, which passes (rev-vdW-DF2 was 1.0 decades off, too high in 10, and passes). The 43 full layers' densities were 27% off, which misses. On metals the outcome was right for 42 of 43 molecules that react on heating, and 18 of 27 that leave whole, which misses. Another 5 of its slowest cases hadn't ended. No rate was checked for a precursor of Mo, Ru or Hf, on a native oxide, or for any precursor on a layer.", "Outside the rates, energies are electronic ones, extrapolated to no smearing, with no zero-point, thermal or entropy terms and no spin–orbit coupling. They hold for this slab and coverage, and the slab's size wasn't varied for this case.", "The layer is one small, perfect patch, and its neighbours' rearranging adds noise to every energy. A molecule beside a gap, a step or an earlier loss may go much sooner. One that has made further bonds to the face or to its neighbours, which this layer leaves out, may go much later.", "These are calculated steps on ideal slabs, and no forecast of whether or where a film grows, even where the methods agree. A rule that we built on such steps called 22 of 50 published cases of selective deposition rightly (44%), where always saying “no selectivity” gets 25."], "doubts": ["This is one patch of 1.2 nm² of one glass, whose sites differ from each other and from other patches'."], "binding": {"value": {"quantity": "adsorption energy, which is negative where it binds. With its sign turned it's the barrier to desorption, if none lies in the way of adsorption"}, "held_by": "no bond or hydrogen bond, going by distances", "shortest_distances_Å": {"its H to the face's H": 2.38}, "states": {"the surface alone": {"bonded_neighbours_Å": {"H97": "O96 0.97"}, "bader_charges_e": {"H97": 0.59}, "gap_eV": {"r²SCAN+rVV10": 4.33, "HSE06-D3(BJ)": 5.31}, "band_edges_from_the_vacuum_eV": {"r²SCAN+rVV10": {"highest_filled": -5.4, "lowest_empty": -1.07}, "HSE06-D3(BJ)": {"highest_filled": -6.08, "lowest_empty": -0.78}}, "dipole_e_Å": 0.68}, "the free molecule": {"bonded_neighbours_Å": {"H140": "H141 0.74", "H141": "H140 0.74"}, "bader_charges_e": {"H140": 0.0, "H141": 0.0}, "homo_lumo_gap_eV": {"r²SCAN+rVV10": 10.91, "HSE06-D3(BJ)": 11.49}}, "the bound molecule": {"bonded_neighbours_Å": {"H97": "O96 0.97", "H140": "H141 0.74", "H141": "H140 0.74"}, "bader_charges_e": {"H97": 0.59, "H140": -0.01, "H141": 0.01, "sum over the atoms from the gas": 0.0}, "gap_eV": {"r²SCAN+rVV10": 4.33, "HSE06-D3(BJ)": 5.37}, "dipole_e_Å": 0.68}}, "vibrations": {"method": "r²SCAN+rVV10, harmonic, with imaginary wavenumbers written as negative", "moving_atoms": "H2", "zero_point_energy_less_the_reactants_eV": 0.04, "wavenumbers_per_cm": [4393, 245, 158, 108, 95, 23]}, "positions_Å": "O96 2.43 3.60 17.21; H97 1.71 4.15 17.54; H140 1.01 4.65 19.98; H141 1.72 4.43 19.91"}, "reactions": [{"sort": "the group's replacement by the co-reactant", "equation": "C₄H₁₂NOSi* + H₂ → C₄H₁₃NOSi + H*", "reacting_bonds": {"where_the_path's_search_began": "at a Hf atom bonded to seven O, for the first molecule that was tried", "bonds_to_form": ["H141–O102", "H140–Hf55"], "bonds_to_break": ["H140–H141"], "bonds_free_to_break_or_stay": ["O102–Hf55"]}, "outcome": "One saddle was found on the path.", "values": [{"quantity": "barrier, from the bound molecule to the highest saddle"}, {"quantity": "energy of the highest saddle, from the reactants apart", "eV": {"r²SCAN+rVV10": 1.4, "HSE06-D3(BJ)": 1.29, "optB88-vdW": 1.38, "rev-vdW-DF2": 1.38, "ωB97M-V": 1.42}, "agreement": "The slab's 5 methods with dispersion agree on the sign, and span 0.13 eV, or 9% of r²SCAN+rVV10's value."}, {"quantity": "reaction energy with all the products on the surface, from the reactants apart", "eV": {"r²SCAN+rVV10": 0.89, "HSE06-D3(BJ)": 0.76, "optB88-vdW": 0.93, "rev-vdW-DF2": 0.96, "ωB97M-V": 0.82}, "agreement": "The slab's 5 methods with dispersion agree on the sign, and span 0.20 eV, or 22% of r²SCAN+rVV10's value."}, {"quantity": "reaction energy with the by-product in the gas, from the reactants apart", "eV": {"r²SCAN+rVV10": 2.49, "HSE06-D3(BJ)": 2.46, "optB88-vdW": 2.64, "rev-vdW-DF2": 2.38, "ωB97M-V": 2.4}, "agreement": "The slab's 5 methods with dispersion agree on the sign, and span 0.26 eV, or 10% of r²SCAN+rVV10's value."}, {"quantity": "desorption energy of the by-product, which includes the surface's relaxation afterwards, with no barrier searched for"}], "states": [{"state": "the path's start", "is": "a minimum", "energy_eV": -0.05, "lengths_Å": {"H141–O102": 3.8, "H140–Hf55": 4.47, "H140–H141": 0.74, "O102–Hf55": 2.03}, "bonded_neighbours_Å": {"Hf55": "O102 2.03, O70 2.04, O81 2.08, O72 2.15, O96 2.18, O94 2.18", "O102": "Si104 1.62, Hf55 2.03", "H140": "H141 0.74", "H141": "H140 0.74"}, "bader_charges_e": {"Hf55": 2.75, "O102": -1.54, "H140": -0.01, "H141": 0.01, "sum over the atoms from the gas": 0.0}, "gap_eV": {"r²SCAN+rVV10": 4.33, "HSE06-D3(BJ)": 5.37}, "dipole_e_Å": 0.68}, {"state": "the saddle", "is": "a saddle", "energy_eV": 1.4, "lengths_Å": {"H141–O102": 1.07, "H140–Hf55": 1.97, "H140–H141": 1.21, "O102–Hf55": 2.79}, "angles_deg": {"H140–H141–O102": 161, "Hf55–O102–H141": 54, "H141–H140–Hf55": 91, "O102–Hf55–H140": 53}, "imaginary_wavenumber_per_cm": 47, "bonded_neighbours_Å": {"Hf55": "H140 1.97, H141 2.34, O70 2.06, O81 2.10, O72 2.15, O96 2.19, O94 2.21, O51 2.36", "O102": "H141 1.07, Si104 1.64", "H140": "Hf55 1.97", "H141": "O102 1.07, Hf55 2.34"}, "bader_charges_e": {"Hf55": 2.67, "O102": -1.49, "H140": -0.53, "H141": 0.52}, "gap_eV": {"r²SCAN+rVV10": 4.2, "HSE06-D3(BJ)": 5.24}, "dipole_e_Å": 0.61}, {"state": "the path's end", "is": "a minimum", "energy_eV": 0.89, "lengths_Å": {"H141–O102": 1.03, "H140–Hf55": 1.96, "H140–H141": 1.4, "O102–Hf55": 3.64}, "bonded_neighbours_Å": {"Hf55": "H140 1.96, O70 2.02, O81 2.08, O96 2.18, O72 2.18, O94 2.20, O51 2.31", "O102": "H141 1.03, Si104 1.66, Hf71 2.34", "H140": "Hf55 1.96", "H141": "O102 1.03"}, "bader_charges_e": {"Hf55": 2.66, "O102": -1.47, "H140": -0.59, "H141": 0.57}, "gap_eV": {"r²SCAN+rVV10": 4.28, "HSE06-D3(BJ)": 5.26}, "dipole_e_Å": 0.71, "other_bonds_since_the_reactants": "O51–Hf55 and Hf71–O102 formed"}, {"state": "the surface after the step", "is": "a minimum", "lengths_Å": {"H140–Hf55": 1.91}, "bonded_neighbours_Å": {"Hf55": "H140 1.91, O70 2.04, O81 2.11, O96 2.17, O94 2.18, O72 2.18, O51 2.40", "H140": "Hf55 1.91"}, "bader_charges_e": {"Hf55": 2.65, "H140": -0.61}, "gap_eV": {"r²SCAN+rVV10": 4.08, "HSE06-D3(BJ)": 5.08}, "band_edges_from_the_vacuum_eV": {"r²SCAN+rVV10": {"highest_filled": -5.57, "lowest_empty": -1.49}, "HSE06-D3(BJ)": {"highest_filled": -6.15, "lowest_empty": -1.07}}, "dipole_e_Å": 0.38}, {"state": "the leaving gas", "is": "a molecule of SiC₄H₁₃NO", "lengths_Å": {"H141–O102": 0.96}, "bonded_neighbours_Å": {"O102": "H141 0.96, Si104 1.65", "H141": "O102 0.96"}, "bader_charges_e": {"O102": -1.43, "H141": 0.58}, "homo_lumo_gap_eV": {"r²SCAN+rVV10": 4.88, "HSE06-D3(BJ)": 5.26}}], "vibrations_at_its_top": {"method": "r²SCAN+rVV10, harmonic, with imaginary wavenumbers written as negative", "moving_atoms": "C4H16NOSi", "zero_point_energy_less_the_reactants_eV": 0.18, "wavenumbers_per_cm": [3538, 3112, 3104, 3098, 3096, 3093, 3085, 3022, 3018, 3013, 3009, 2961, 2947, 2890, 2053, 1511, 1489, 1483, 1472, 1463, 1453, 1451, 1440, 1439, 1428, 1407, 1283, 1278, 1272, 1237, 1179, 1164, 1161, 1120, 1096, 1076, 1052, 963, 893, 851, 842, 825, 798, 785, 745, 690, 680, 677, 635, 591, 390, 360, 354, 298, 271, 248, 241, 218, 205, 196, 177, 151, 116, 106, 78, 50, 50, 35, -40]}, "positions_Å": {"the saddle": "Hf55 4.18 4.64 16.81; O102 6.01 5.62 18.68; Si104 7.24 4.95 19.54; C105 6.80 4.94 21.35; H106 5.88 4.38 21.53; H107 7.58 4.52 21.97; H108 6.62 5.97 21.67; C109 8.77 5.95 19.20; H110 9.05 5.97 18.14; H111 9.62 5.56 19.76; H112 8.62 6.99 19.50; C113 7.67 2.22 19.99; N114 7.47 3.28 19.01; C115 8.33 3.09 17.85; H116 6.96 2.32 20.82; H117 8.69 2.21 20.40; H118 7.50 1.25 19.52; H119 8.06 3.77 17.04; H120 8.18 2.07 17.46; H121 9.40 3.20 18.08; H140 3.89 4.87 18.75; H141 5.02 5.29 18.90", "the surface after the step": "O51 3.89 2.84 15.29; Hf55 4.18 4.71 16.77; O70 5.87 5.35 15.84; O72 5.10 2.88 17.55; O81 3.21 5.19 14.96; O94 3.01 6.52 17.12; O96 2.37 3.62 17.25; H140 4.96 5.41 18.37"}}, {"sort": "the group's removal with the co-reactant", "equation": "C₄H₁₂NSi* + H₂ → C₄H₁₃NSi + H*", "outcome": "DFT joined no sound path from the reactants to the product. Nor did it find a saddle near the proposed top.", "doubts": ["Some of these results are doubtful; see the notes after them."], "values": [{"quantity": "barrier, from the bound molecule to the constrained top"}, {"quantity": "energy of the constrained top, from the reactants apart", "eV": {"r²SCAN+rVV10": 2.63, "HSE06-D3(BJ)": 2.65, "optB88-vdW": 2.63, "rev-vdW-DF2": 2.56, "ωB97M-V": 2.77}, "agreement": "The slab's 5 methods with dispersion agree on the sign, and span 0.21 eV, or 8% of r²SCAN+rVV10's value."}, {"quantity": "reaction energy with the by-product in the gas, from the reactants apart", "eV": {"r²SCAN+rVV10": 2.02, "HSE06-D3(BJ)": 2.04, "optB88-vdW": 2.14, "rev-vdW-DF2": 1.9, "ωB97M-V": 2.01}, "agreement": "The slab's 5 methods with dispersion agree on the sign, and span 0.24 eV, or 12% of r²SCAN+rVV10's value."}], "states": [{"state": "the constrained top", "lengths_Å": {"Si104–H140": 1.73, "H141–O102": 1.19, "H140–H141": 1.02, "Si104–O102": 2.21}, "bonded_neighbours_Å": {"O102": "H141 1.19, Hf55 2.03, Si104 2.21", "Si104": "H140 1.73, N114 1.75, C109 1.86, C105 1.88, O102 2.21", "H140": "Si104 1.73", "H141": "O102 1.19"}, "bader_charges_e": {"O102": -1.3, "Si104": 2.97, "H140": -0.58, "H141": 0.45}, "gap_eV": {"r²SCAN+rVV10": 4.31, "HSE06-D3(BJ)": 5.31}, "dipole_e_Å": 0.63}, {"state": "the surface after the step", "is": "a minimum", "lengths_Å": {"H141–O102": 0.96}, "bonded_neighbours_Å": {"O102": "H141 0.96, Hf55 2.02", "H141": "O102 0.96"}, "bader_charges_e": {"O102": -1.25, "H141": 0.56}, "gap_eV": {"r²SCAN+rVV10": 4.28, "HSE06-D3(BJ)": 5.22}, "band_edges_from_the_vacuum_eV": {"r²SCAN+rVV10": {"highest_filled": -5.61, "lowest_empty": -1.33}, "HSE06-D3(BJ)": {"highest_filled": -6.27, "lowest_empty": -1.05}}, "dipole_e_Å": 0.52}], "notes_on_the_results": {"doubts": ["Its top is no saddle, but a structure on the way that stands in for one, so it's rough."]}}], "run_times": ["r²SCAN+rVV10 relaxation, with the learned potential PET-MAD choosing the steps, 7 runs (121 to 141 atoms): 61 to 310 s each on 16 vCPUs (AMD EPYC, Intel Xeon).", "r²SCAN+rVV10 single point, with a search for lower electronic states, 11 runs (121 to 141 atoms): 111 to 286 s each on 16 vCPUs (AMD EPYC, Intel Xeon).", "r²SCAN+rVV10 relaxation of a molecule in the DFT code, with the learned potential PET-MAD choosing the steps, 3 runs (2 to 20 atoms): 13 to 130 s each on 8 vCPUs (AMD EPYC, Intel Xeon).", "r²SCAN+rVV10 single point of a molecule in the DFT code, with a search for lower electronic states, 3 runs (2 to 20 atoms): 18 to 114 s each on 8 vCPUs (AMD EPYC, Intel Xeon).", "search for the step's paths with the learned potential PET-MAD and D3(BJ), 2 runs (141 atoms): 3,147 to 7,435 s each on 32 vCPUs (Intel Xeon).", "r²SCAN+rVV10 search for saddles and their ends in the DFT code, with the learned potential PET-MAD choosing the steps (141 atoms): 1,034 s on 16 vCPUs (AMD EPYC).", "anneals by molecular dynamics, and relaxations with a learned potential, and not DFT, 2 runs (121 to 122 atoms): 17 to 86 s each on one shared H100.", "rev-vdW-DF2 single point of a molecule in the DFT code, with a search for lower electronic states, 3 runs (2 to 20 atoms): 10 to 271 s each on 8 vCPUs (AMD EPYC, Intel Xeon).", "optB88-vdW single point of a molecule in the DFT code, with a search for lower electronic states, 3 runs (2 to 20 atoms): 10 to 28 s each on 8 vCPUs (AMD EPYC).", "HSE06-D3(BJ) single point of a molecule in the DFT code, with a search for lower electronic states, 2 runs (2 to 19 atoms): 9 to 519 s each on 8 vCPUs (AMD EPYC, Intel Xeon).", "ωB97M-V single point of a molecule in the DFT code, with a search for lower electronic states, 2 runs (2 to 19 atoms): 25 to 93 s each on 8 vCPUs (AMD EPYC).", "HSE06-D3(BJ) single point of a molecule in the DFT code, with a search for lower electronic states (20 atoms): 24 s on 16 vCPUs (AMD EPYC).", "ωB97M-V single point of a molecule in the DFT code, with a search for lower electronic states (20 atoms): 68 s on 16 vCPUs (AMD EPYC).", "rev-vdW-DF2 single point, with a search for lower electronic states, 3 runs (122 to 141 atoms): 88 to 117 s each on 16 vCPUs (AMD EPYC, Intel Xeon).", "optB88-vdW single point, with a search for lower electronic states, 3 runs (122 to 141 atoms): 56 to 218 s each on 16 vCPUs (AMD EPYC, Intel Xeon).", "HSE06-D3(BJ) single point, with a search for lower electronic states, 3 runs (122 to 141 atoms): 22 to 28 s each on one H100.", "ωB97M-V single point, with a search for lower electronic states, 3 runs (122 to 141 atoms): 44 to 50 s each on one H100.", "rev-vdW-DF2 single points on 4 structures in the DFT code, with a search for lower electronic states (141 atoms): 245 s on 16 vCPUs (AMD EPYC).", "optB88-vdW single points on 4 structures in the DFT code, with a search for lower electronic states (141 atoms): 616 s on 16 vCPUs (Intel Xeon).", "HSE06-D3(BJ) single points on 4 structures in the DFT code, with a search for lower electronic states (141 atoms): 110 s on one H100.", "ωB97M-V single points on 4 structures in the DFT code, with a search for lower electronic states (141 atoms): 203 s on one H100.", "search for the lowest product with the learned potential PET-MAD and D3(BJ) (141 atoms): 354 s on 32 vCPUs (Intel Xeon).", "r²SCAN+rVV10 search near a path's top in the DFT code, with the learned potential PET-MAD choosing the steps (141 atoms): 607 s on 16 vCPUs (AMD EPYC).", "r²SCAN+rVV10 force constants by finite differences in the DFT code, 12 runs (121 to 141 atoms): 89 to 4,603 s each on 16 vCPUs (AMD EPYC, Intel Xeon).", "r²SCAN+rVV10 force constants by finite differences in the DFT code, 2 runs (2 to 20 atoms): 25 to 4,727 s each on 8 vCPUs (AMD EPYC, Intel Xeon)."]}